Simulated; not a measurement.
{"formula": "NiPd", "space_group": "Pmma", "property": "magnetic ground state among collinear orders", "method": {"name": "r²SCAN", "program": "dft", "known_error": "On metals of V to Ni other than oxides and halides in our tests, it told rightly whether a magnet has a net moment or is an antiferromagnet in 82 of 96, made strong magnets' net moments 14% too large on average, and gave moments to 13 of 22 that have no magnetic order. Its competing phases and elements may have used any of our builds. Put on one zero, their energies agreed within 0.13 meV per atom in nine of ten, but about one magnetic run in fifty ended in another state."}, "notes": ["The moments are spins alone, and a site's is that within a sphere whose radius is about 0.4 of its atom's shortest bond.", "A label such as Ni1 counts that element's sites, in the structure's order.", "Moments that are too large can reverse the polarisation's sign, as they do in iron.", "In our tests r²SCAN made most magnetic metals' net moments too large, a few by over half. A weak moment can be several times too large, and even a large one may not be real."], "caution": "Some of these results are doubtful; see the notes after them.", "structure": {"cell": {"a": 12.87, "b": 2.704, "c": 4.489}, "sites": [["Ni", "2e", 0.25, 0, 0.0348], ["Ni", "4i", 0.0845, 0, 0.6893], ["Pd", "2f", 0.25, 0.5, 0.5504], ["Pd", "4j", 0.0818, 0.5, 0.1904]], "relaxed_in": "r²SCAN", "starting_structure": "a calculated one from the Alexandria database"}, "values": {"magnetic_order": "ferromagnetic", "kind_of_order_is_decided_in_this_method": true, "net_moment_μB_per_formula_unit": 1.24, "magnetisation_T": 0.56, "site_moments_μB": {"Ni1": 1.01, "Ni2": 1.03, "Pd1": 0.33, "Pd2": 0.3}, "spin_polarisation_at_fermi_level_percent": -70, "list_of_orders": [{"order": "parallel spins", "energy_meV_per_magnetic_atom": 0}, {"order": "spins opposed in none of the Ni1–Ni2 pairs at 2.64 Å, none of the Ni1–Ni1 pairs at 2.70 Å, none of the Ni2–Ni2 pairs at 2.76 Å and all at 3.54 Å", "energy_meV_per_magnetic_atom": 39}, {"order": "spins opposed in none of the Ni1–Ni2 pairs at 2.64 Å, none of the Ni1–Ni1 pairs at 2.70 Å, all of the Ni2–Ni2 pairs at 2.76 Å and all at 3.54 Å", "energy_meV_per_magnetic_atom": 42}, {"order": "spins opposed in all of the Ni1–Ni2 pairs at 2.64 Å, all of the Ni1–Ni1 pairs at 2.70 Å, all of the Ni2–Ni2 pairs at 2.76 Å and all at 3.54 Å", "energy_meV_per_magnetic_atom": 80}]}, "ground_state": {"method": "r²SCAN", "program": "dft", "energy_above_hull_meV_per_atom": 44}, "notes_on_the_results": {"notes": ["By their coarse meshes of k-points, the list's energies can be several meV off.", "The polarisation is averaged over about 0.1 eV, and is negative since it favours the minority spin.", "This is the lowest state found from 20 collinear starts. The list's distances and energies, per Ni, are from rougher runs with fewer k-points, on the structure relaxed from parallel spins. With the two compared states relaxed and with the full k-points, the best other state lies 39 meV per Ni higher. The list leaves out further states, from +56 up."]}}